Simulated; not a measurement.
{"formula": "Pb9(ClO4)2F16", "space_group": "R-3", "property": "large polarons", "method": {"name": "r²SCAN+rVV10, by Fröhlich's model and Feynman's solution of it, from the band masses, the Born charges and the vibrations at Γ, with the response to a field in r²SCAN", "program": "dft", "known_error": "In our tests on six simple semiconductors and halides, the electrons' coupling lay within 20% of the value that follows from measurements in five (listed by Devreese, arXiv:cond-mat/0004497) and was half of it in CuCl (whose measured phonon we took from memory), and holes, edges of d or f bands and compounds of Pb, Bi or Po weren't tested."}, "notes": ["Spin–orbit coupling is left out. Where an edge is made of the levels of Pb, other than s levels, it can change that carrier's mass severalfold, and the other values change with the mass.", "Masses are in electron masses, at the polar phonons' energy from each band edge, and α is the Fröhlich coupling. The model leaves out short-range forces, which can trap a carrier whatever its α.", "Here k is in the reciprocal vectors of the cell that is given.", "The remaining notes are on the crystal's structure and ground state.", "The gap of a halide in r²SCAN+rVV10 is typically 25 to 35% too narrow, by our tests.", "With spin–orbit coupling a gap in r²SCAN+rVV10 is usually too narrow, so it needn't be nearer the real one than the gap without."], "caution": "The crystal's structure or ground state is in some doubt; see the notes after the results.", "values": {"electron_frohlich_coupling": null, "electron_polaron_binding_meV": null, "electron_polaron_mass_m_e": null, "hole_frohlich_coupling": 22.2, "hole_polaron_binding_meV": null, "hole_polaron_mass_m_e": null, "mean_longitudinal_polar_phonon_meV": 36}, "structure": {"cell": {"a": 7.328, "c": 36.784}, "sites": [["Pb", "3a", 0, 0, 0], ["Pb", "6c", 0, 0, 0.3419], ["Pb", "18f", 0.0088, 0.36, 0.4181], ["Cl", "6c", 0, 0, 0.1584], ["O", "6c", 0, 0, 0.198], ["O", "18f", 0.0359, 0.8337, 0.1454], ["F", "6c", 0, 0, 0.068], ["F", "6c", 0, 0, 0.2732], ["F", "18f", 0.0058, 0.2374, 0.5986], ["F", "18f", 0.0068, 0.3563, 0.3549]], "relaxed_in": "r²SCAN+rVV10", "starting_structure": "a measured one from the Crystallography Open Database"}, "ground_state": {"method": "r²SCAN+rVV10", "program": "dft", "energy_above_hull_meV_per_atom": 43, "magnetic_order": "none"}, "notes_on_the_results": {"notes": ["ε∞ is 3.02 and ε₀ is 21.5, and 1/ε∞ − 1/ε₀, as a mean over directions, is 0.283. The longitudinal polar modes that screen most lie between 19 and 48 meV.", "Electrons, at the zone-boundary point k = (0.5, 0, 0.5): the conductivity mass is 2.4, and α uses ⟨√m⟩² = 2.1. Summed over the polar modes, α is 8.23, and with a mean phonon of 36 meV the length √(ħ/2mω) is 7.2 Å. The polaron is bound by 363 meV, and its mass is 150. With the band's anisotropy, the coupling adds to the polaron's mass, to first order, as α = 10.38 would in a round band. By direction and band, the masses run from about 1.1 to 19 or more, so one mass stands for them only roughly. The polaron's binding and mass are unsure, since so strongly coupled a carrier may well trap itself and hop, which a large polaron's model doesn't describe. Another valley at a point near k = (0, 0, 1.5), 0.13 eV further from the gap, is left out. None of these numbers for the electrons counts as a value, since in some directions their band turns back short of the energy at which its mass is fitted, so that the fitted masses jump from one direction to the next.", "Holes, at Γ: the conductivity mass is 16, and α uses ⟨√m⟩² = 15. Summed over the polar modes, α is 22.16, and with a mean phonon of 36 meV the length √(ħ/2mω) is 2.6 Å. The polaron is bound by 1970 meV, and its mass is 98000. With the band's anisotropy, the coupling adds to the polaron's mass, to first order, as α = 26.89 would in a round band. By direction and band, the masses run from about 8.2 to 69 or more, so one mass stands for them only roughly. The polaron's binding and mass count as no value, since so strongly coupled a carrier may well trap itself and hop, which a large polaron's model doesn't describe.", "Each band within 0.12 eV of an edge is calculated out to 0.4 Å⁻¹ from it, and interpolated smoothly between the calculated directions. The conductivity mass is from the carriers' mean squared speed in those bands, by Boltzmann's weights. Their kT is set to two fifths of the phonons' energy, so that a parabolic band's current would be carried at that energy.", "For the coupling and the range of masses, a band is taken as a parabola in each direction, which understates α and the polaron's mass where it flattens further out. Where it doesn't reach the phonons' energy, the parabola is fitted where it comes nearest to that, and is rough. In the coupling, a split-off band counts by its Boltzmann factor at 300 K, or is left out if it's over 0.04 eV away and flat in some direction. A polaron's mass is the conductivity mass times the factor that Feynman's whole solution gives for the ellipsoid that best fits its band.", "The remaining notes are on the crystal's structure and ground state.", "The ground state's band edges weren't searched for again with spin–orbit coupling, so its gap with that may be too wide."]}, "run_times": {"this_property": ["r²SCAN+rVV10 finite-difference Γ-point phonons with their ground state (35 atoms, 25 k-points): 5.6 min on 16 vCPUs (AMD EPYC).", "r²SCAN DFPT permittivity and Born charges with their ground state (35 atoms, 25 k-points, further k-points of its own for the field's response): 5 s on one H100 GPU.", "r²SCAN+rVV10 single point with band energies, 5 runs (35 atoms, 25 k-points): from 13 s (bands at 10 k-points) to 1.7 min (bands at 189 k-points) on 16 vCPUs (Intel Xeon), summing to 3.0 min.", "Together these used 2.3 vCPU-hours and 5 s of an H100."]}}